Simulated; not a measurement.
{"formula": "CsCdAsSe3", "space_group": "P2_1/c", "property": "point defect", "of": {"defect": "Se vacancy", "site": ["Se", "4e", 0.2085, 0.1148, 0.4719]}, "method": {"name": "HSE06 supercell at one k-point, with the atoms held where r²SCAN+rVV10 left them after a search in PBEsol, and corrected for its size", "program": "VASP 6.6.1, with our DFT code for the band gap and the permittivities, and pydefect 0.10.1 for the correction", "known_error": "Seven anion vacancies' levels were 0.5 eV from measured ones on average."}, "notes": ["Only the nearest neighbours are listed, so longer bonds may be left out.", "The remaining notes are on the crystal's structure and ground state.", "The gap in r²SCAN+rVV10 is typically 20 to 30% too narrow, by our tests."], "caution": "Some of these results are doubtful; see the notes after them.", "structure": {"cell": {"a": 10.377, "b": 6.886, "c": 14.674, "beta": 132.18}, "sites": [["Cs", "4e", 0.1169, 0.207, 0.1818], ["Cd", "4e", 0.4818, 0.1714, 0.1425], ["As", "4e", 0.4027, 0.6441, 0.0321], ["Se", "4e", 0.2085, 0.1148, 0.4719], ["Se", "4e", 0.2535, 0.6848, 0.3446], ["Se", "4e", 0.3387, 0.6533, 0.6341]], "relaxed_in": "r²SCAN+rVV10", "starting_structure": "a measured one from the Crystallography Open Database"}, "values": {"host_band_gap_eV": 2.83, "stable_charges": [2, 1, 0], "further_charges_may_be_stable": true, "transition_levels": [{"charges": "+2/+1", "above_valence_band_eV": 0.76, "below_conduction_band_eV": 2.07}, {"charges": "+1/0", "above_valence_band_eV": 1.03, "below_conduction_band_eV": 1.8}]}, "ground_state": {"method": "r²SCAN+rVV10", "program": "our DFT code", "energy_above_hull_meV_per_atom": 0, "magnetic_order": "none"}, "notes_on_the_results": {"notes": ["Charges from +2 to 0 were calculated, in a supercell of 48 atoms whose images lie 12.5 Å apart. There, at one mean-value k-point, away from Γ, VASP relaxed ten defect structures with PBEsol, and then, with r²SCAN+rVV10, the best at each charge that the defect held. A relaxation stops, often at its first step in the second functional, once it is predicted to gain under 4 meV more in the first or 8 meV in the second, and that gain is counted. One that runs out of steps may have up to 50 meV left. The size correction (after Kumagai and Oba) uses a static permittivity of 6.5 to 10.5 by axis. Of three sites it is on the one that is lowest at a charge of +2, by 0.22 and 0.44 eV in PBEsol. Its other charges were started only there, and on another site its levels may differ.", "VASP then ran HSE06 on three of the defect's structures and on the perfect cell, with the atoms held. Those are the states that were stable in r²SCAN or might become so, and the hybrid hasn't tested any other charge. The valence-band top is the perfect cell's highest level, moved by r²SCAN's step from its k-point to the true top, and the gap of 2.8 eV is HSE06's by our DFT code.", "As the Fermi level rises through the gap, the defect's charge seems to go from +2 to +1, then 0. (+2/+1) lies 0.76 eV above the valence-band top and 2.07 eV below the conduction-band bottom. (+1/0) lies 1.03 eV above the valence-band top and 1.80 eV below the conduction-band bottom. No negative state was found to be stable in the gap.", "Counting from the valence-band top, the study from r²SCAN+rVV10's energies, in the same gap, has (+2/+1) at 0.56 eV; (+1/0) at 0.94 eV.", "At a charge of +2, one Se atom nearby moves 1.5 Å, to lie between two empty sites, and then has 2 As at 2.49 to 2.52 Å and 1 Cd at 2.74 Å. At a charge of +1, with one unpaired electron and 70% of the atoms' spin on one As, its nearest As (at first 2.37 Å away) moves about 0.25 Å inwards, and its nearest Cd (at first 2.63 Å away) moves about 0.5 Å outwards. At a charge of 0, its nearest As (at first 2.37 Å away) moves about 0.05 Å inwards, and its nearest Cd (at first 2.63 Å away) moves about 0.35 Å inwards.", "No run was made at a negative charge, since the search stops where PBEsol shows no level of the defect's own for more electrons, so such a state isn't ruled out.", "The study in r²SCAN has these doubts, which the hybrid hasn't tested. A separate search, for the crystal's doping limits, found this defect lower, with a formation energy at the valence-band top of 5.36 eV at a charge of −2, though perhaps on another site. So a stable charge or a level may be missing or wrong here.", "HSE06 often makes so wide a gap too narrow, by a few tenths of an eV or, in the widest, by over 2 eV, so levels may lie further from one edge or both than is given, and one just inside the true gap may be missed."]}, "run_times": {"this_property": ["Our DFT code, r²SCAN single point (24 atoms, 18 k-points): 27 s on 4 vCPUs (AMD EPYC).", "Our DFT code, r²SCAN single point (24 atoms, 54 k-points): 19 s on 16 vCPUs (AMD EPYC).", "Our DFT code, r²SCAN single point with band energies, 4 runs (24 atoms): from 15 s (45 k-points, bands at 4 k-points) to 35 s (18 k-points, bands at 58 k-points) on 16 vCPUs, summing to 1.7 min.", "Our DFT code, HSE06 single point with band energies (24 atoms, 18 k-points, bands at 3 k-points): 6.3 min on 32 vCPUs (Intel Xeon).", "Our DFT code, r²SCAN DFPT Γ-point phonons, permittivity and Born charges with their ground state (24 atoms, 24 k-points, further k-points of its own for the field's response): 8.0 min on 16 vCPUs (Intel Xeon).", "pydefect, finite-size charge corrections, 10 runs: 2 to 3 s each on 4 vCPUs, summing to 25 s.", "Its runs, timed or not, include those on the perfect crystal, and the semilocal search for the defect's structures."]}}